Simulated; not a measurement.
{"formula": "Tl3USb3S8", "space_group": "R-3m", "property": "vacancy", "of": {"defect": "S vacancy", "site": ["S", "6c", 0, 0, 0.2643], "charge": 0}, "method": {"name": "r²SCAN+rVV10 supercell, relaxed in a fixed cell", "program": "dft", "known_error": "In 25 pure metals the vacancy's energy was 0.3 eV from the measured one on average and up to 1.1 eV off, and five vacancies other than O's in compounds with a gap were 0.2 to 1.1 eV too low; no alloy or metallic compound was checked, and of magnetic compounds only two oxides, whose O vacancies were 0.3 and 0.9 eV too high."}, "notes": ["It is in an antiferromagnetic supercell of 90 atoms that repeats every 13.9 Å.", "In the compound the chemical potential of S is at most its element's, and wherever it is lower, the vacancy costs less by as much.", "Only the neutral defect was calculated, though in a crystal with a gap a charged one may cost less.", "An element's sites are numbered in the order in which the structure lists them.", "The values leave out spin–orbit coupling.", "The remaining notes are on the crystal's structure and ground state.", "A partly filled 5f shell has several states in r²SCAN, and a calculation can end in one that is up to 0.1 eV per atom above the lowest, with another gap and another ranking of the magnetic orders.", "The ground state's moments on uranium are the spins alone, without the orbital moments that spin–orbit coupling brings. The real moments on uranium, and their order, may be quite different, or they may vanish.", "r²SCAN puts the filled 5f levels of uranium too high and the empty ones too low, so the real gap may be much wider than r²SCAN's.", "The ground state's band edges weren't searched for again with spin–orbit coupling, so its gap with that may be too wide. The ground state's two gaps alone don't show whether spin–orbit coupling has inverted the bands.", "With spin–orbit coupling a gap in r²SCAN+rVV10 is usually too narrow, unless the bands are inverted, so it needn't be nearer the real one than the gap without.", "r²SCAN+rVV10 can choose the wrong magnetic order, or give one to a crystal that really has none."], "caution": "Some of these results are doubtful; see the notes after them.", "values": {"formation_energy_with_its_atom_put_in_its_element_eV": 1.38, "the_same_with_no_atom_moved_eV": 1.9, "element_as": "orthorhombic S₈ (space group Fddd)", "change_of_net_moment_muB": 0.0}, "structure": {"cell": {"a": 7.999, "c": 22.064}, "sites": [["Tl", "9d", 0.5, 0, 0.5], ["U", "3a", 0, 0, 0], ["Sb", "9e", 0.5, 0, 0], ["S", "6c", 0, 0, 0.2643], ["S", "18h", 0.1647, 0.8353, 0.067]], "relaxed_in": "r²SCAN+rVV10", "starting_structure": "a calculated one from the Alexandria database"}, "ground_state": {"method": "r²SCAN+rVV10", "program": "dft", "energy_above_hull_meV_per_atom": 52, "magnetic_order": "antiferromagnetic"}, "notes_on_the_results": {"notes": ["Those differ slightly, which adds to the error of any difference between the runs, and can by itself fail a check.", "Another defect let the crystal relax to a form that is 4 meV per atom lower, so the crystal is unstable at 0 K.", "Of the sites that DFT relaxed, the cheapest is S1.", "Relaxing moves the nearest atoms: 3 Sb by 0.13 to 0.37 Å inwards; 3 Tl by 0.14 Å inwards on average. The distances that shorten by 0.4 Å or more, to under 3.6 Å, are 2 Sb–Sb from 4.00 to 3.57 Å.", "The crystal's gap in r²SCAN+rVV10 is 0.40 eV, and the vacancy leaves no level deep in it, and no free electrons or holes. Its filled levels lie in the valence band or near it, so any electrons that it frees lie that low, which doesn't rule out a deep donor.", "The vacancy is set against the supercell relaxed without it, which lies 0.10 eV under the undistorted crystal. A learned potential (PET-OMat) gave DFT its first guesses. It also pushed the atoms around this vacancy to look for other minima, and the lowest that it reached in that way led DFT to a higher form. Also relaxed: S1 from the undistorted crystal, at the same energy (its largest move is Sb's 0.39 Å and its shortest new contact is Sb–Sb at 3.57 Å); S1 from a pushed guess, 0.04 eV higher (its largest move is Sb's 0.38 Å and its shortest new contact is Sb–Sb at 3.30 Å); S2, 0.43 eV higher (its largest move is Sb's 0.54 Å and its shortest new contact is Sb–Sb at 3.51 Å); another S2 from the undistorted crystal, 0.64 eV higher; another S2 from its first guess, 0.69 eV higher.", "The supercell may have ended in another state of the 5f electrons than the perfect crystal, which would shift this energy.", "The remaining notes are on the crystal's structure and ground state.", "In its magnetic order, a distortion strains the crystal by up to 0.4%, which is averaged out in the structure that is given."]}, "run_times": {"this_property": ["The learned potential PET-OMat, relaxations of a supercell with a vacancy (89 atoms, 3 defect positions): 72 s on 16 vCPUs (Intel Xeon).", "r²SCAN+rVV10 relaxation in a fixed cell, 8 runs (5 k-points, spin-polarised): from 2.3 min (90 atoms, 7 steps) to 48 min (89 atoms, 20 steps) on 16 vCPUs, summing to 2.2 h.", "r²SCAN+rVV10 single point (30 atoms, 81 k-points, spin-polarised): 18 min on 16 vCPUs (Intel Xeon).", "r²SCAN+rVV10 single point, 8 runs (spin-polarised): from 22 s (30 atoms, 15 k-points) to 24 min (90 atoms, 3×3×3 k-mesh) on 16 vCPUs, summing to 76 min.", "Together these used 61 vCPU-hours.", "Its runs, timed or not, include those on the perfect crystal, but not any shared ones behind its element's energy."]}}